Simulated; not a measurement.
{"film": "amorphous In–Ga–Zn oxide (In:Ga:Zn = 1:1:2)", "defect": "one added O", "series": "Added O atoms in amorphous In–Ga–Zn oxide (In:Ga:Zn = 1:1:2), from site to site", "method": "Plane-wave PAW DFT in our DFT code, at the one k-point (¼, ¼, ¼) and at the film's own fixed lattice. r²SCAN found the structures, with the middle of a smooth cutoff at 330 eV in the searches and then at 540 eV. HSE06, DD-PBE0 and HISS are single points at those structures, at 510 eV. DD-PBE0 has 1/ε∞ = 0.28 of exact exchange, by the film's calculated ε∞, and HISS is a double range-separated hybrid. An even number of electrons was relaxed without spin, and then tested for a lower magnetic state in r²SCAN, but in the hybrids only at a peroxide's saddles with a narrow gap. \"HSE06, relaxed\" is no single point, but has each structure converged again in HSE06. At each charge DFT relaxed starting structures about the site. Where a first round of those gave a form of the wanted sort, with an even number of electrons, a learned potential proposed more. The lowest form of that sort was taken, which needn't be the lowest in the cell. Where hops were searched, it then settled, step by step, into any lower minimum that it reaches with its charge kept, either over less than 0.2 eV or, if that minimum is no hop away, by a way no higher than its lowest hop. The film wasn't annealed about it. At −2 the added O is an oxide ion like the rest, and is taken to be the one that is left over when all O are matched to the perfect film's sites by the least movement. At 0 two O are bonded, as a peroxide. The first starts lay within about 3.5 Å of the chosen O, and were followed wherever they relaxed to. The charge −1, which has one hole within 4.2 Å of the added O, was searched from their forms. A single hole counts as trapped if two atoms have at least 0.45 of its spin in r²SCAN, by Hirshfeld's moments. r²SCAN tends to spread a hole, and to distort the film too little about it. It may find none where a hybrid would, and the hybrids' single points may bind one too weakly. That, or a missed form, would make the correlation energy U too low. So a hole was also relaxed in HSE06 directly, with the metals pushed back from one O near the defect, and the spin set there. It began from r²SCAN's lowest minimum, or from the form with no hole, and r²SCAN's starts may include its result. In \"HSE06, relaxed\", levels and comparisons between sites take the lower of the two forms, unless that hole went over 4.2 Å away. Where it's over 0.1 eV the lower, those comparisons leave out the other methods' values that involve this charge, as a film's means always do. They leave out those values in every method where HSE06's hole didn't stay at the defect, and r²SCAN's lies over 0.2 eV above one that spread or went elsewhere. A formation energy has the Fermi level at the same method's conduction edge, counts O from ½O₂ at rest, and has Kumagai and Oba's correction for a charge's images. A level (q/q′) is the Fermi level at which those charges' lowest forms tie. Unless they say otherwise, levels are counted from the same method's conduction edge in the perfect cell, with its atoms at rest, so a positive one is in the band. The valence edge is that cell's highest filled level, and a level under it means that the holes would rather be in the band. Two charges' forms may lie at different places, and what is calculated from both then includes the energy of that move. The edges are from a 2×2×2 mesh through Γ. Electrons that spread over more than a quarter of the atoms are the band's, and give no value. Atoms' charges and spins, lengths and harmonic wavenumbers are r²SCAN's, the last with all but the defect's own atoms held. A free energy adds the ideal gases, those atoms' modes and an O₂'s spin states, less the chosen O's three modes for each O of the film that those atoms include or replace, and no other change in the film's vibrations or edges. To see whether the glass itself had relaxed, each of r²SCAN's forms was undone and relaxed, which can miss a gain. A form one hop away wasn't, and may include one. It's the end of a hop that was recorded, and others may end lower. In, Ga and Zn count as bonded to O, F or N within 2.65, 2.35 and 2.5 Å, and to Cl within 0.35 more. Two anions are bonded within 2.1 Å, or 2.3 with Cl. A metal's count of O leaves out an added O₂. Its bond to O is broken or made if it passes that length by 0.15 Å on both sides. Coordinates are in Å from the middle of the defect's anions, or from the O that has most of a lone hole, as are a form's distances to the chosen site and to other forms. The film's change leaves out any atom that is added or taken out, with its bonds.", "film's_making": "The film is modelled by 8 cubic, periodic and stoichiometric cells of 162 atoms, with no surface and no hydrogen of their own. A learned potential cooled each from a melt, at 30 K/ps from 1,900 to 700 K, at no pressure. Most compositions were cooled more slowly, but those like this one then tend to crystallise. r²SCAN relaxed the cells to zero pressure, though a cube keeps a shear stress of about 1 GPa, and aged them: it put a vacancy (neutral, and +2) or a proton at each O, or a hydride beside each metal atom, relaxed, undid that and relaxed again, and kept any form that was over 0.04 eV lower with no O–O or metal–metal bond. A wider search can still find lower ones. A sputtered or ALD film isn't made so, and its structure may differ.", "known_errors": "At 30 sites of ten such defects in three compositions, r²SCAN's search was repeated with up to twice the starts and other random shakes. Of their 55 forms, 51 kept their energy within 0.05 eV. The other four differed by 0.3 to 0.5 eV (20 to 35% of r²SCAN's mean gap), two each way, so a search can miss a lower form. In cells four times as large, relaxed again in r²SCAN at the lower cutoff and with no new search, 55 formation energies moved by 0.13 eV, and 39 levels by 0.12 (root mean squares; both about 9% of that gap). Those of charged added O, of two holes and of two trapped electrons moved by up to 0.5. At the same structures, 16 r²SCAN levels differed in VASP by 0.04 eV, and 47 formation energies by 0.08 (root mean squares; 3 and 6% of that gap). From each method's conduction edge, 27 two-electron levels of added O, and of N, F or Cl in an O's place, lay on average 0.60 eV higher in r²SCAN than in the RPA with G₀W₀'s edge, and 0.42 higher in HSE06 (20 and 14% of G₀W₀'s gap). DD-PBE0's and HISS's differed from the RPA's by 2 and 4% of it (root mean squares).", "lab_check": "No energy or level of this defect in an amorphous film was compared with a measurement, so those and their trends with composition are unchecked. We found no sound measured energy of a peroxide of In, Ga or Zn. In crystals, the enthalpies of making Li₂O₂, SrO₂ and BaO₂ from their metals' oxides and O₂ were compared with measured ones, at 298 K and with r²SCAN's harmonic modes. HSE06's were too high by 0.29 eV for each added O (a root mean square; 49% of their size), which misses our bar of 0.2 eV, DD-PBE0's by 49%, HISS's by 41% and r²SCAN's by 27%. HSE06's changes between metals were off by 17% of the measured changes, within our bar of 50%. HSE06's gap of amorphous InGaZnO₄ is 21% under measured ones, and DD-PBE0's and HISS's are 8 to 9% over.", "cell": {"atoms": "In18 Ga18 Zn36 O90", "side_Å": 12.61, "film's_density_g/cm³": 5.67}, "site": "cell 3, site 109, an O that was chosen at random, apart from its cell's others", "cell's_gap_eV": {"r²SCAN": 1.29, "HSE06": 2.4, "DD-PBE0": 3.38, "HISS": 3.33, "HSE06, relaxed": 2.46}, "calculated_static_permittivity_in_the_correction": 11.5, "charges": [{"charge": "0", "starting_structures": "48", "it_is": "a peroxide ion", "bonds": ["O–O at 1.518 Å"], "its_anions": [{"atom": "O", "its_metals_(and_how_many_O_each_has)": "Ga at 2.14 Å (5 O), Zn at 2.16 Å (5 O), In at 2.22 Å (6 O)", "Bader_charge_e": -0.71}, {"atom": "O", "its_metals_(and_how_many_O_each_has)": "Ga at 1.91 Å (5 O), Zn at 2.10 Å (5 O), Zn at 2.11 Å (5 O)", "Bader_charge_e": -0.74}], "from_the_chosen_site_Å": 3.54, "film's_change": {"furthest_move": "Zn by 0.45 Å", "bonds_made": "2 Zn–O"}, "atoms_within_3.5_Å_xyz": "O 0.31 0.55 -0.41; O -0.31 -0.55 0.41; Ga -1.72 0.73 0.23; Zn -0.01 -2.33 -0.66; Zn 1.25 -0.08 -2.25; Zn 0.29 -1.11 2.35; In 1.90 2.08 -0.15; O 2.10 -1.71 -0.94; O -2.32 1.09 -1.47; O 2.11 -0.84 1.88; O -1.61 2.07 1.47; O -0.43 -0.76 -2.97; O -2.16 -2.12 -1.01; O 1.48 1.84 -2.35; Ga -2.29 -0.73 -2.31; O -3.26 -0.06 0.96; O 1.74 2.34 1.88", "its_own_atoms'_wavenumbers_cm⁻¹": [816, 484, 371, 328, 280, 231], "formation_energy_eV": {"r²SCAN": 0.93, "HSE06": 1.21, "DD-PBE0": 1.21, "HISS": 1.23, "HSE06, relaxed": 1.2}, "to_add_for_a_free_energy_eV": {"against": "0.2 bar of O₂"}}, {"charge": "−1", "starting_structures": "8, of which 7 spread the hole over many atoms", "its_anions": [{"atom": "O", "its_metals_(and_how_many_O_each_has)": "Ga at 1.95 Å (5 O), Zn at 2.05 Å (5 O), In at 2.15 Å (6 O)", "Bader_charge_e": -1.0, "spin": 0.51}], "atoms_with_at_least_0.1_of_the_hole's_spin": [{"atom": "O", "its_metals_(and_how_many_O_each_has)": "Ga at 1.95 Å (5 O), Zn at 2.05 Å (5 O), In at 2.15 Å (6 O)", "Bader_charge_e": -1.0, "spin": 0.51, "is_the_defect's_own_atom": true}, {"atom": "O", "its_metals_(and_how_many_O_each_has)": "Ga at 1.87 Å (5 O), Zn at 1.92 Å (4 O), Zn at 2.00 Å (5 O)", "Bader_charge_e": -1.11, "spin": 0.31, "from_the_first_Å": 2.28, "is_the_defect's_own_atom": false}, {"atom": "O", "its_metals_(and_how_many_O_each_has)": "Zn at 1.89 Å (4 O), Zn at 1.95 Å (5 O), Zn at 2.12 Å (5 O), In at 2.31 Å (6 O)", "Bader_charge_e": -1.25, "spin": 0.1, "from_the_first_Å": 2.58, "is_the_defect's_own_atom": false}], "from_the_chosen_site_Å": 4.36, "film's_change": {"furthest_move": "O by 1.08 Å", "move_over_0.5_Å": "2 O and 2 Zn", "bonds_broken": "2 Zn–O", "bonds_made": "3 Zn–O"}, "atoms_within_3.5_Å_xyz": "O 0.00 0.00 0.00; Ga -1.82 0.01 0.69; Zn 0.85 -0.69 -1.73; In 1.54 1.46 0.31; O -1.03 -1.59 1.26; O 1.17 1.22 -1.95; O -2.69 0.41 -0.95; O -0.03 2.93 -0.01; Zn -0.44 -2.93 -0.10; O 1.75 -2.35 -0.50; O -0.81 -1.34 -2.53; O -1.89 1.44 1.87; O 1.40 1.74 2.35; Zn -0.10 2.61 -1.96; Zn 0.10 -1.68 2.81; O 1.90 -1.37 2.30; O 3.40 0.47 -0.02", "formation_energy_eV": {"r²SCAN": 0.43, "HSE06": 0.73, "DD-PBE0": 0.33, "HISS": 0.36, "HSE06, relaxed": 0.7}, "of_which_the_images'_correction_in_r²SCAN_eV": 0.08, "the_hole_as_it_relaxed_in_HSE06_directly,_with_that_method's_lengths_and_spins": {"its_anions": [{"atom": "O", "its_metals_(and_how_many_O_each_has)": "Ga at 1.97 Å (5 O), Zn at 2.09 Å (5 O), In at 2.15 Å (6 O)", "spin": 0.58}], "atoms_with_at_least_0.1_of_the_hole's_spin": [{"atom": "O", "its_metals_(and_how_many_O_each_has)": "Ga at 1.97 Å (5 O), Zn at 2.09 Å (5 O), In at 2.15 Å (6 O)", "spin": 0.58, "is_the_defect's_own_atom": true}, {"atom": "O", "its_metals_(and_how_many_O_each_has)": "Ga at 1.86 Å (5 O), Zn at 1.92 Å (4 O), Zn at 1.99 Å (5 O)", "spin": 0.32, "from_the_first_Å": 2.21, "is_the_defect's_own_atom": false}], "from_the_chosen_site_Å": 4.35, "from_the_other_charges'_forms_Å": {"0": 0.8, "−2": 2.7}, "film's_change": {"furthest_move": "O by 1.02 Å", "move_over_0.5_Å": "2 O and 2 Zn", "bonds_broken": "2 Zn–O", "bonds_made": "3 Zn–O"}, "formation_energy_eV": {"HSE06, relaxed": 0.7}}}, {"charge": "−2", "starting_structures": "39", "it_is": "an oxide ion", "its_anions": [{"atom": "O", "its_metals_(and_how_many_O_each_has)": "Ga at 1.90 Å (5 O), Zn at 1.95 Å (4 O), Zn at 2.01 Å (4 O), In at 2.26 Å (7 O)", "Bader_charge_e": -1.28}], "from_the_chosen_site_Å": 1.88, "film's_change": {"furthest_move": "O by 1.05 Å", "move_over_0.5_Å": "2 O and 2 Zn", "bonds_broken": "3 Zn–O", "bonds_made": "1 In–O, 1 Ga–O and 3 Zn–O"}, "atoms_within_3.5_Å_xyz": "O 0.00 0.00 0.00; Ga -0.33 1.78 -0.60; Zn 1.58 0.69 0.93; Zn 0.81 -1.28 -1.33; In -2.04 -0.92 0.25; O 1.58 1.72 -0.91; O -2.19 1.32 0.28; O -1.18 -1.08 -2.03; O -1.05 -1.30 2.19; O 1.50 -2.33 0.10; Zn 0.62 -2.29 1.90; O 0.88 1.49 2.64; O -0.39 3.22 0.58; O -1.12 2.17 -2.25; Ga -1.13 0.42 -3.18", "its_own_atoms'_wavenumbers_cm⁻¹": [558, 502, 402], "formation_energy_eV": {"r²SCAN": -0.39, "HSE06": -0.53, "DD-PBE0": -1.38, "HISS": -1.46, "HSE06, relaxed": -0.59}, "of_which_the_images'_correction_in_r²SCAN_eV": 0.38, "to_add_for_a_free_energy_eV": {"against": "0.2 bar of O₂", "100 °C": 0.4}}], "between_the_charges'_forms_in_r²SCAN_Å": {"0 and −1": 0.8, "0 and −2": 1.8, "−1 and −2": 2.7}, "levels_from_the_conduction_edge_eV": {"(0/−2)": {"r²SCAN": -0.66, "HSE06": -0.87, "DD-PBE0": -1.3, "HISS": -1.34, "HSE06, relaxed": -0.89}, "(0/−1)": {"r²SCAN": -0.5, "HSE06": -0.48, "DD-PBE0": -0.88, "HISS": -0.87, "HSE06, relaxed": -0.5}, "(−1/−2)": {"r²SCAN": -0.82, "HSE06": -1.26, "DD-PBE0": -1.71, "HISS": -1.82, "HSE06, relaxed": -1.28}}, "those_levels_over_the_valence_edge_eV": {"(0/−2)": {"r²SCAN": 0.62, "HSE06": 1.53, "DD-PBE0": 2.09, "HISS": 1.98, "HSE06, relaxed": 1.56}, "(0/−1)": {"r²SCAN": 0.78, "HSE06": 1.92, "DD-PBE0": 2.5, "HISS": 2.46, "HSE06, relaxed": 1.96}, "(−1/−2)": {"r²SCAN": 0.47, "HSE06": 1.14, "DD-PBE0": 1.68, "HISS": 1.51, "HSE06, relaxed": 1.17}}, "correlation_energy_U,_the_second_electron's_level_less_the_first's_eV": {"r²SCAN": -0.32, "HSE06": -0.78, "DD-PBE0": -0.82, "HISS": -0.95, "HSE06, relaxed": -0.79}, "stablest_of_these_charges_at_the_conduction_edge,_before_any_hop": {"r²SCAN": "−2", "HSE06": "−2", "DD-PBE0": "−2", "HISS": "−2", "HSE06, relaxed": "−2"}, "those_methods_agree_on_it": true, "note_on_the_runs": "A run of rough relaxations has up to four, with the time of all and the steps of the longest.", "run_times": ["rough r²SCAN relaxations of a search, in our DFT code, 35 runs (162 to 163 atoms): 104 to 1,902 s each on 4 vCPUs (AMD EPYC, Intel Xeon).", "relaxations with a learned potential, and not DFT, 2 runs (163 atoms): 6 to 7 s each on one shared H100.", "r²SCAN relaxation and single point, in our DFT code, 4 runs (162 to 163 atoms): 172 to 738 s each on 8 vCPUs (AMD EPYC, Intel Xeon).", "single points in HSE06, DD-PBE0, HISS, with the search for lower states, in our DFT code, 3 runs (163 atoms): 46 to 107 s each on one H100.", "HSE06 relaxation and single point, in our DFT code, 4 runs (163 atoms): 24 to 57 s each on one H100.", "r²SCAN force constants by finite differences, in our DFT code, 3 runs (162 to 163 atoms): 199 to 548 s each on 8 vCPUs (AMD EPYC, Intel Xeon).", "the molecule O₂ in each method, in our DFT code (2 atoms): 54 s on one H200.", "rough r²SCAN relaxations of a search, in our DFT code (162 atoms): 47 s on 8 vCPUs (AMD EPYC).", "single points in HSE06, DD-PBE0, HISS, with the search for lower states, in our DFT code (162 atoms): 48 s on one H200.", "HSE06 relaxation and single point, in our DFT code (162 atoms): 26 s on one H200.", "single points in r²SCAN, HSE06, DD-PBE0, HISS, with the search for lower states, in our DFT code (162 atoms): 102 s on one H200.", "single points in HSE06, with the search for lower states, in our DFT code (162 atoms): 33 s on one H200."]}